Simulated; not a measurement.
{"formula": "Th5Ge4As", "space_group": "I4/m", "property": "relaxed structure and formation energy", "method": {"name": "r²SCAN", "program": "our DFT code", "known_error": "On alloys and other crystals with few anions or none in our tests, it missed measured formation enthalpies by 0.05 eV per atom and volumes by 1.5% on average. Its competing phases and elements may have used any of our builds. Put on one zero, their energies agreed within 0.13 meV per atom in nine of ten, but about one magnetic run in fifty ended in another state."}, "notes": ["A learned potential took the relaxation's first steps, and DFT finished it. No distortion of lower symmetry was looked for, except any that an order of spins or orbitals brings, so the crystal may be unstable against one.", "The values with spin–orbit coupling rest on a further run, with no atom moved. All the others leave it out. In our tests on ThN and ThTe, the coupling raised the formation energy by 0.01 eV per atom in our DFT code, but by 0.06 and 0.03 in VASP.", "The hull is built from a list of measured and predicted phases of these elements, in the same method. Most of those were relaxed by a learned potential and then loosely by DFT, which in a few left the potential's cell as it was.", "In our tests the cohesive energies of Th to Cm missed by up to 1 eV per atom.", "The states at the Fermi level are averaged over about 0.1 eV.", "A label such as Th1 counts that element's sites, in the structure's order.", "The formation energy is relative to fcc Th, diamond Ge and black As (not its usual form).", "Our list of phases has no other structure of this formula, so none was compared.", "Thorium has no stable isotope, so this crystal is radioactive."], "values": {"formation_energy_eV_per_atom": -1.07, "energy_above_hull_meV_per_atom": 0, "cohesive_energy_eV_per_atom": 5.88, "band_gap_eV": 0.0, "states_at_fermi_level_per_eV_per_atom": 0.32, "unenhanced_sommerfeld_coefficient_mJ_per_K2_per_mol_of_atoms": 0.76, "density_g_per_cm3": 9.01, "volume_Å3_per_atom": 28.13, "magnetic_order": "none", "formation_energy_with_spin_orbit_eV_per_atom": -1.079, "band_gap_with_spin_orbit_eV": 0.0, "states_at_fermi_level_with_spin_orbit_per_eV_per_atom": 0.35, "dimensions_of_bonding": 3, "is_polar": false, "nearest_neighbours_Å": {"Th–Ge": 3.03, "Th–As": 3.04}, "neighbours": {"Th1": "4 Ge at 3.03 Å and 2 As at 3.04 Å", "Th2": "5 Ge (4 at 3.04 and 1 at 3.05 Å) and 1 As at 3.05 Å", "Ge": "6 Th (1 at 3.03, 4 at 3.04 and 1 at 3.05 Å) [octahedron]", "As": "6 Th (2 at 3.04 and 4 at 3.05 Å) [AsTh₆ octahedron]"}, "lowest_mixture_of_other_formulas": [{"formula": "Th6Ge5As", "space_group": "C2/m", "share_of_atoms": 0.6, "formation_energy_eV_per_atom": -1.044, "structure_is_from": "Alexandria"}, {"formula": "Th4Ge3As", "space_group": "Pm-3m", "share_of_atoms": 0.4, "formation_energy_eV_per_atom": -1.108, "structure_is_from": "OQMD"}], "energy_above_that_mixture_meV_per_atom": -1}, "structure": {"cell": {"a": 9.62, "c": 6.079}, "sites": [["Th", "2a", 0, 0, 0], ["Th", "8h", 0.1987, 0.3998, 0], ["Ge", "8h", 0.1004, 0.7012, 0], ["As", "2b", 0, 0, 0.5]], "relaxed_in": "r²SCAN", "before_relaxation": {"source": "a calculated one from the Alexandria database", "space_group": "I4/m", "cell": {"a": 9.61, "c": 6.074}, "sites": [["Th", "2a", 0, 0, 0], ["Th", "8h", 0.1993, 0.4002, 0], ["Ge", "8h", 0.1005, 0.7012, 0], ["As", "2b", 0, 0, 0.5]]}}, "notes_on_the_results": {"notes": ["The relaxed crystal is itself among the listed phases, one from Alexandria.", "No lower state came from starting with parallel spins."]}, "run_times": {"relaxation_and_ground_state": ["The learned potential PET-MAD, first guess at the structure, which DFT may not use (10 atoms): 14 s on 4 vCPUs (Intel Xeon).", "Our DFT code, r²SCAN single point, 5 runs (10 atoms): from 15 s (108 k-points, light settings) to 38 s (320 k-points) on 4 vCPUs (Intel Xeon), summing to 2.0 min.", "Our DFT code, r²SCAN relaxation (10 atoms, 160 k-points, 4 steps): 14 s on 16 vCPUs (Intel Xeon).", "Our DFT code, r²SCAN single point with band energies (10 atoms, 160 k-points, bands at 112 k-points): 8 s on 16 vCPUs (AMD EPYC).", "Our DFT code, r²SCAN single point with density of states (10 atoms, 81 k-points, 648-point k-mesh for the density of states): 10 s on 16 vCPUs (Intel Xeon).", "Our DFT code, r²SCAN+SOC single point with density of states (10 atoms, 81 k-points, 648-point k-mesh for the density of states): 59 s on 16 vCPUs (Intel Xeon).", "Together these used 33 vCPU-minutes."]}}